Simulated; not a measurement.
{"formula": "BaFeB", "space_group": "P4/nmm", "property": "electric field gradients and quadrupole couplings", "method": {"name": "r²SCAN+rVV10", "program": "dft", "known_error": "These runs use the DFT code's usual PAW data, as the ground state did."}, "notes": ["The gradients are for atoms at rest. Vzz is the tensor's principal value of largest size. A coupling is the size of eQVzz/h, for the isotope's tabulated quadrupole moment Q (Stone, IAEA, INDC(NDS)-0833, 2021).", "The gradients are those of the magnetic state, whose order, uneven filling of the orbitals or slight distortion can give a site a gradient or an asymmetry that the structure's symmetry forbids. Where it makes a site's atoms differ, the largest is given. An NQR line leaves out the hyperfine field of that order, which would split it.", "The remaining notes are on the crystal's structure and ground state.", "r²SCAN puts the magnetic metals Cr, Fe and Co too low in energy beside many of their compounds, so one that has been made can seem unstable, most of all where that element is among its competing phases.", "r²SCAN+rVV10 can give a metal moments that are too large, or that the real one lacks, and can choose the wrong order."], "caution": "Some of these results are doubtful; see the notes after them.", "structure": {"origin_choice": 2, "cell": {"a": 3.719, "c": 9.584}, "sites": [["Ba", "2c", 0.25, 0.25, 0.2844], ["Fe", "2a", 0.75, 0.25, 0], ["B", "2c", 0.25, 0.25, 0.9256]], "relaxed_in": "r²SCAN+rVV10", "starting_structure": "a guess, made by putting other elements into a known structure and scaling its cell"}, "values": {"sites": {"Ba": {"Vzz_1e21_V_per_m2": -22.0, "asymmetry": 0.0, "isotope": "137Ba", "quadrupole_coupling_size_MHz": 125, "highest_NQR_line_MHz": 62.7}, "Fe": {"Vzz_1e21_V_per_m2": 6.0, "asymmetry": 0.0}, "B": {"Vzz_1e21_V_per_m2": 1.27, "asymmetry": 0.0, "Vzz_axis": "along c", "isotope": "11B", "quadrupole_coupling_size_MHz": 1.24, "highest_NQR_line_MHz": 0.622}}}, "ground_state": {"method": "r²SCAN+rVV10", "program": "dft", "energy_above_hull_meV_per_atom": 193, "magnetic_order": "antiferromagnetic"}, "notes_on_the_results": {"notes": ["At Ba and Fe, a coarser mesh of k-points may change the gradient by up to a quarter, or by 0.04 × 10²¹ V/m² where it is small."]}, "run_times": {"this_property": ["r²SCAN+rVV10 single point with electric field gradients (12 atoms, 864 k-points, spin-polarised): 2.1 min on 4 vCPUs (Intel Xeon).", "r²SCAN+rVV10 single point with electric field gradients on a coarser k-mesh as a check (12 atoms, 507 k-points, spin-polarised): 2.2 min on 4 vCPUs (Intel Xeon).", "Together these used 17 vCPU-minutes."]}}